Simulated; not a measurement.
{"material": "amorphous Sc₀.₆Ti₀.₄O₁.₇ on Ge", "family": "amorphous insulators on silicon, germanium and other cubic channels", "design": {"channel": "Ge", "host": "Sc", "guest": "Ti", "share": 0.4, "nitrogen": 0}, "what": "one periodic stack of amorphous Sc₀.₆Ti₀.₄O₁.₇ and Ge(001), with two interfaces", "formula": "Sc28Ti19Ge88O96", "method": "A stack is periodic, with two abrupt interfaces on Ge(001), and has no native oxide, interlayer, hydrogen or fixed charge. The insulator has just enough extra anions to take the electrons of the faces' cut bonds. The insulator was melted and quenched between the faces by the learned potential PET-MAD, with every mass set to 25 u, under restraints that keep the channel whole, its back bonds free of anions, the anions apart and the film unpolarised. Then r²SCAN relaxed it for up to about eight steps at one k-point, with the channel's inner planes held, and lined up the two sides by the potentials at their atoms. The insulator's edges are medians over 6 cells of the glass alone, which PET-MAD quenched and r²SCAN relaxed. They are from PBE0 with 1/ε∞ of exact exchange, in one snapshot of PET-MAD's zero-point and 300 K vibrations. The channel's edges are HSE06's at r²SCAN's lattice, with the valence edge raised as spin–orbit coupling raises r²SCAN's. The code is our DFT code, but for the channel's lattice and spin–orbit shift and the glass's ε∞, which are VASP's.", "check_against_measurements": {"summary": "This method failed its check, against internal photoemission from one group on 12 channels and photoemission from seven groups on silicon. Between channels, a change in the insulator's conduction edge over the channel's valence edge was 0.68 eV off (root mean square), where 0.5 was allowed and predicting no change gives 0.70. A change of insulator was 0.69 eV off for electrons, against 0.64, and 0.87 for holes, against 0.92. Without silica, both were about twice as far off as predicting no change. Against internal photoemission, the conduction edges of insulators other than silica lay 0.5 eV too low on silicon, on average, and 0.5 eV too high on germanium. Barriers for holes were 0.7 eV too high on average, and Al₂O₃'s and HfO₂'s on silicon 0.9 to 2.3 eV too high. Nine of the alloy channels weren't compared, SiGe among them. The channel's gap, which the barrier for electrons subtracts, is unchecked, as are the density, the permittivity and the bonds.", "properties": {}}, "caveats": ["The potential feels no long-range field, and it sets where the ions near the interface end up, and so the interface's dipole. Melting eight pairs again in r²SCAN moved their mean barriers by up to 0.7 eV, and the standard errors leave that out.", "A stack has a gap if r²SCAN gives it over 0.3 eV at its one k-point. The others are averaged in, and the mean is unsound if they are the majority.", "By our own rule, a cell is partly crystallised if its cations' strongest Bragg peak is over half a perfect crystal's. Glassy ones have 0.15 to 0.4 of it, and some lie between.", "The hybrid's gaps of these glasses can miss those of real films by about 2 eV either way. Silica's is 9.9 eV against a measured 8.9 (Afanas'ev and Stesmans, 2000)."], "this_stack": {"electron_barrier_ev": 2.402, "hole_barrier_ev": 2.212, "r2scan_gap_at_one_k_point_ev": 0.368}, "mean_of_all_stacks": {"electron_barrier_ev": 1.758, "hole_barrier_ev": 2.856, "percent_with_a_gap": 90.0}, "partly_crystallised": false, "strongest_bragg_peak_of_the_cations": 0.215, "mean_atom_of_the_channel_faces": {"bonds_to_insulator_anions": 1.875, "bonds_to_insulator_cations": 0.0, "bonds_along_the_face": 0.125, "share_with_under_four_bonds": 0.0}, "largest_force_left_ev_angstrom": 0.381, "quench_ps": 13.8, "structure_from_learned_potential": {"lattice_angstrom": [[11.361, 0.0, 0.0], [0.0, 11.361, 0.0], [0.0, 0.0, 31.703]], "sites_fractional": [["Ge", 0.036, 0.0204, 0.4484], ["Ge", 0.2381, 0.2438, 0.451], ["Ge", 0.0161, 0.5362, 0.4514], ["Ge", 0.24, 0.7325, 0.4443], ["Ge", 0.5405, 0.035, 0.4463], ["Ge", 0.704, 0.1951, 0.4463], ["Ge", 0.5239, 0.5122, 0.454], ["Ge", 0.7243, 0.7458, 0.4548], ["Ge", 0.1189, 0.3805, 0.4072], ["Ge", 0.3787, 0.1308, 0.4056], ["Ge", 0.1331, 0.8786, 0.4012], ["Ge", 0.3815, 0.6152, 0.4045], ["Ge", 0.6279, 0.3694, 0.4064], ["Ge", 0.876, 0.1185, 0.4062], ["Ge", 0.6232, 0.8748, 0.403], ["Ge", 0.8711, 0.6391, 0.4069], ["Ge", 0.997, 0.2519, 0.3612], ["Ge", 0.2578, 0.0041, 0.3587], ["Ge", 0.9993, 0.7541, 0.3595], ["Ge", 0.2494, 0.496, 0.3601], ["Ge", 0.5, 0.2543, 0.3592], ["Ge", 0.7531, 0.9968, 0.3589], ["Ge", 0.4978, 0.7484, 0.3593], ["Ge", 0.7533, 0.5016, 0.3617], ["Ge", 0.125, 0.125, 0.3136], ["Ge", 0.375, 0.375, 0.3136], ["Ge", 0.125, 0.625, 0.3136], ["Ge", 0.375, 0.875, 0.3136], ["Ge", 0.625, 0.125, 0.3136], ["Ge", 0.875, 0.375, 0.3136], ["Ge", 0.625, 0.625, 0.3136], ["Ge", 0.875, 0.875, 0.3136], ["Ge", 0.0, 0.0, 0.2688], ["Ge", 0.25, 0.25, 0.2688], ["Ge", 0.0, 0.5, 0.2688], ["Ge", 0.25, 0.75, 0.2688], ["Ge", 0.5, 0.0, 0.2688], ["Ge", 0.75, 0.25, 0.2688], ["Ge", 0.5, 0.5, 0.2688], ["Ge", 0.75, 0.75, 0.2688], ["Ge", 0.125, 0.375, 0.224], ["Ge", 0.375, 0.125, 0.224], ["Ge", 0.125, 0.875, 0.224], ["Ge", 0.375, 0.625, 0.224], ["Ge", 0.625, 0.375, 0.224], ["Ge", 0.875, 0.125, 0.224], ["Ge", 0.625, 0.875, 0.224], ["Ge", 0.875, 0.625, 0.224], ["Ge", 0.0, 0.25, 0.1792], ["Ge", 0.25, 0.0, 0.1792], ["Ge", 0.0, 0.75, 0.1792], ["Ge", 0.25, 0.5, 0.1792], ["Ge", 0.5, 0.25, 0.1792], ["Ge", 0.75, 0.0, 0.1792], ["Ge", 0.5, 0.75, 0.1792], ["Ge", 0.75, 0.5, 0.1792], ["Ge", 0.125, 0.125, 0.1344], ["Ge", 0.375, 0.375, 0.1344], ["Ge", 0.125, 0.625, 0.1344], ["Ge", 0.375, 0.875, 0.1344], ["Ge", 0.625, 0.125, 0.1344], ["Ge", 0.875, 0.375, 0.1344], ["Ge", 0.625, 0.625, 0.1344], ["Ge", 0.875, 0.875, 0.1344], ["Ge", 0.9862, 0.0141, 0.0913], ["Ge", 0.2498, 0.2531, 0.0877], ["Ge", 0.9991, 0.5009, 0.084], ["Ge", 0.2463, 0.7533, 0.0882], ["Ge", 0.4993, 0.0026, 0.0858], ["Ge", 0.7436, 0.2582, 0.0867], ["Ge", 0.492, 0.5107, 0.0873], ["Ge", 0.7532, 0.7455, 0.0885], ["Ge", 0.1291, 0.3748, 0.0388], ["Ge", 0.3746, 0.1362, 0.0392], ["Ge", 0.1088, 0.8844, 0.0515], ["Ge", 0.3694, 0.6379, 0.0388], ["Ge", 0.6191, 0.3899, 0.0416], ["Ge", 0.8719, 0.1396, 0.041], ["Ge", 0.6312, 0.8707, 0.0445], ["Ge", 0.8687, 0.6261, 0.0363], ["Ge", 0.0153, 0.24, 0.9913], ["Ge", 0.2112, 0.024, 0.0065], ["Ge", 0.9772, 0.7877, 0.9996], ["Ge", 0.2626, 0.4936, 0.9922], ["Ge", 0.4779, 0.2923, 0.9939], ["Ge", 0.7648, 0.9883, 0.0006], ["Ge", 0.5178, 0.7481, 0.9947], ["Ge", 0.716, 0.5268, 0.9881], ["O", 0.3277, 0.4441, 0.6966], ["Sc", 0.8767, 0.5877, 0.7517], ["Ti", 0.3238, 0.8636, 0.6441], ["Sc", 0.5414, 0.4227, 0.9002], ["O", 0.7933, 0.2044, 0.5849], ["O", 0.4829, 0.1139, 0.8153], ["O", 0.7407, 0.4789, 0.9342], ["O", 0.0451, 0.068, 0.688], ["Sc", 0.6305, 0.6151, 0.8166], ["Sc", 0.3859, 0.335, 0.5494], ["O", 0.1351, 0.6327, 0.4649], ["O", 0.7307, 0.4352, 0.5517], ["O", 0.6521, 0.4521, 0.848], ["O", 0.9446, 0.5046, 0.4978], ["O", 0.1961, 0.6048, 0.8578], ["Sc", 0.8046, 0.2176, 0.7532], ["O", 0.7868, 0.0098, 0.6566], ["O", 0.3463, 0.3224, 0.8118], ["O", 0.0606, 0.7701, 0.953], ["O", 0.898, 0.4188, 0.8555], ["O", 0.3094, 0.185, 0.5725], ["O", 0.3823, 0.4054, 0.9711], ["O", 0.8878, 0.2491, 0.6962], ["O", 0.8422, 0.908, 0.8288], ["Ti", 0.3833, 0.1609, 0.6782], ["O", 0.7546, 0.1896, 0.8988], ["Sc", 0.1936, 0.9391, 0.8301], ["O", 0.6318, 0.235, 0.7609], ["O", 0.5395, 0.2737, 0.8671], ["Sc", 0.3631, 0.1628, 0.861], ["O", 0.5149, 0.5394, 0.6756], ["O", 0.6026, 0.6281, 0.9728], ["Sc", 0.92, 0.7599, 0.8506], ["O", 0.4586, 0.279, 0.6477], ["Ti", 0.0398, 0.2348, 0.6947], ["O", 0.2474, 0.2853, 0.8894], ["Sc", 0.1376, 0.6295, 0.793], ["O", 0.1905, 0.0377, 0.8909], ["O", 0.4892, 0.4728, 0.5907], ["O", 0.8811, 0.9002, 0.9757], ["O", 0.4141, 0.927, 0.7653], ["O", 0.2312, 0.2019, 0.6717], ["O", 0.5583, 0.2749, 0.9467], ["O", 0.8424, 0.9414, 0.5725], ["O", 0.2735, 0.4082, 0.606], ["O", 0.8135, 0.1731, 0.8193], ["Sc", 0.3587, 0.7093, 0.8556], ["Ti", 0.0046, 0.3585, 0.8046], ["O", 0.1709, 0.5883, 0.6511], ["O", 0.5186, 0.4869, 0.7733], ["O", 0.2809, 0.7485, 0.9121], ["Ti", 0.8417, 0.5383, 0.8894], ["O", 0.4515, 0.0751, 0.9092], ["O", 0.4841, 0.8343, 0.9519], ["O", 0.5347, 0.0578, 0.6865], ["O", 0.382, 0.181, 0.7356], ["Sc", 0.7586, 0.306, 0.8548], ["O", 0.5212, 0.7417, 0.8316], ["Sc", 0.4515, 0.0771, 0.5803], ["O", 0.469, 0.8045, 0.6475], ["O", 0.6813, 0.8485, 0.7054], ["O", 0.6329, 0.6202, 0.4702], ["O", 0.9491, 0.0476, 0.8928], ["Sc", 0.0708, 0.9403, 0.9217], ["Ti", 0.4183, 0.4319, 0.6409], ["O", 0.5033, 0.9792, 0.4969], ["Ti", 0.1753, 0.5318, 0.7031], ["Sc", 0.5891, 0.7069, 0.6789], ["Sc", 0.0913, 0.196, 0.8956], ["Sc", 0.5233, 0.3164, 0.8035], ["Sc", 0.5988, 0.5657, 0.5493], ["O", 0.1351, 0.1323, 0.4658], ["O", 0.6349, 0.9612, 0.7833], ["O", 0.0549, 0.0286, 0.5894], ["Sc", 0.3606, 0.9214, 0.9216], ["O", 0.7453, 0.2327, 0.4972], ["O", 0.0768, 0.8311, 0.871], ["O", 0.2751, 0.8404, 0.6986], ["O", 0.3195, 0.7904, 0.4866], ["O", 0.971, 0.6235, 0.898], ["O", 0.3411, 0.0313, 0.6373], ["Sc", 0.5297, 0.0763, 0.754], ["O", 0.4901, 0.4711, 0.5057], ["O", 0.3053, 0.31, 0.4933], ["O", 0.6591, 0.003, 0.8747], ["O", 0.9987, 0.2894, 0.9402], ["O", 0.0114, 0.7174, 0.5603], ["O", 0.669, 0.0501, 0.9632], ["Sc", 0.7668, 0.8706, 0.765], ["Sc", 0.2661, 0.4304, 0.8559], ["Sc", 0.53, 0.9379, 0.8326], ["O", 0.1359, 0.4475, 0.8047], ["O", 0.2333, 0.9302, 0.964], ["O", 0.2557, 0.7707, 0.8007], ["Sc", 0.889, 0.5558, 0.5539], ["O", 0.0447, 0.2425, 0.8381], ["O", 0.0024, 0.9393, 0.4918], ["Ti", 0.3461, 0.7994, 0.749], ["O", 0.967, 0.7648, 0.642], ["O", 0.5366, 0.2318, 0.5539], ["O", 0.3648, 0.9269, 0.5649], ["O", 0.4163, 0.5182, 0.8721], ["Ti", 0.8312, 0.7795, 0.6742], ["O", 0.969, 0.6658, 0.8027], ["O", 0.0727, 0.2559, 0.7529], ["O", 0.3647, 0.8978, 0.8575], ["O", 0.75, 0.6576, 0.5624], ["O", 0.8578, 0.0441, 0.7501], ["O", 0.8708, 0.3993, 0.7709], ["O", 0.1026, 0.1098, 0.9766], ["O", 0.7409, 0.6852, 0.7753], ["O", 0.5355, 0.7459, 0.5449], ["Ti", 0.0784, 0.6912, 0.6126], ["Ti", 0.1167, 0.4111, 0.6248], ["Ti", 0.4297, 0.8495, 0.5235], ["O", 0.7039, 0.7919, 0.6325], ["Ti", 0.6976, 0.2771, 0.5506], ["O", 0.7683, 0.6553, 0.8619], ["Sc", 0.7029, 0.8298, 0.566], ["O", 0.5971, 0.9825, 0.5991], ["O", 0.7501, 0.8272, 0.499], ["O", 0.279, 0.6058, 0.7463], ["Sc", 0.9972, 0.8973, 0.5517], ["Ti", 0.6397, 0.9585, 0.6554], ["O", 0.1863, 0.5439, 0.9469], ["O", 0.0927, 0.9527, 0.776], ["O", 0.2484, 0.1014, 0.8154], ["O", 0.4769, 0.7039, 0.7312], ["Sc", 0.8878, 0.079, 0.6112], ["Sc", 0.184, 0.13, 0.6127], ["O", 0.0565, 0.2616, 0.6208], ["Ti", 0.6112, 0.1226, 0.9166], ["Ti", 0.8166, 0.0485, 0.8588], ["Sc", 0.2435, 0.22, 0.7739], ["O", 0.9148, 0.8327, 0.7236], ["O", 0.2058, 0.7922, 0.6124], ["O", 0.0177, 0.5149, 0.5978], ["O", 0.795, 0.6368, 0.6924], ["Ti", 0.4321, 0.5425, 0.7297], ["O", 0.0932, 0.3986, 0.6835], ["Ti", 0.1443, 0.6674, 0.912], ["Ti", 0.9944, 0.9763, 0.7335], ["O", 0.0522, 0.5874, 0.7343]]}, "structure_after_r2scan": {"lattice_angstrom": [[11.361, 0.0, 0.0], [0.0, 11.361, 0.0], [0.0, 0.0, 31.703]], "sites_fractional": [["Ge", 0.0355, 0.0105, 0.4495], ["Ge", 0.236, 0.2338, 0.4525], ["Ge", 0.0175, 0.5255, 0.4503], ["Ge", 0.2374, 0.7219, 0.4449], ["Ge", 0.5404, 0.0279, 0.4523], ["Ge", 0.7085, 0.1855, 0.4493], ["Ge", 0.5277, 0.5005, 0.4525], ["Ge", 0.7245, 0.7352, 0.4531], ["Ge", 0.1223, 0.3729, 0.4063], ["Ge", 0.3802, 0.1223, 0.4074], ["Ge", 0.1343, 0.8724, 0.4015], ["Ge", 0.3815, 0.6087, 0.4046], ["Ge", 0.632, 0.3597, 0.4063], ["Ge", 0.8761, 0.1121, 0.4066], ["Ge", 0.6198, 0.872, 0.4042], ["Ge", 0.8737, 0.6321, 0.4055], ["Ge", 0.9954, 0.2479, 0.3615], ["Ge", 0.2567, 0.0015, 0.3596], ["Ge", 0.9991, 0.7521, 0.3593], ["Ge", 0.2484, 0.4935, 0.3598], ["Ge", 0.4986, 0.2493, 0.36], ["Ge", 0.7503, 0.9941, 0.3594], ["Ge", 0.4959, 0.746, 0.3601], ["Ge", 0.752, 0.4976, 0.3617], ["Ge", 0.125, 0.125, 0.3136], ["Ge", 0.375, 0.375, 0.3136], ["Ge", 0.125, 0.625, 0.3136], ["Ge", 0.375, 0.875, 0.3136], ["Ge", 0.625, 0.125, 0.3136], ["Ge", 0.875, 0.375, 0.3136], ["Ge", 0.625, 0.625, 0.3136], ["Ge", 0.875, 0.875, 0.3136], ["Ge", 0.0, 0.0, 0.2688], ["Ge", 0.25, 0.25, 0.2688], ["Ge", 0.0, 0.5, 0.2688], ["Ge", 0.25, 0.75, 0.2688], ["Ge", 0.5, 0.0, 0.2688], ["Ge", 0.75, 0.25, 0.2688], ["Ge", 0.5, 0.5, 0.2688], ["Ge", 0.75, 0.75, 0.2688], ["Ge", 0.125, 0.375, 0.224], ["Ge", 0.375, 0.125, 0.224], ["Ge", 0.125, 0.875, 0.224], ["Ge", 0.375, 0.625, 0.224], ["Ge", 0.625, 0.375, 0.224], ["Ge", 0.875, 0.125, 0.224], ["Ge", 0.625, 0.875, 0.224], ["Ge", 0.875, 0.625, 0.224], ["Ge", 0.0, 0.25, 0.1792], ["Ge", 0.25, 0.0, 0.1792], ["Ge", 0.0, 0.75, 0.1792], ["Ge", 0.25, 0.5, 0.1792], ["Ge", 0.5, 0.25, 0.1792], ["Ge", 0.75, 0.0, 0.1792], ["Ge", 0.5, 0.75, 0.1792], ["Ge", 0.75, 0.5, 0.1792], ["Ge", 0.125, 0.125, 0.1344], ["Ge", 0.375, 0.375, 0.1344], ["Ge", 0.125, 0.625, 0.1344], ["Ge", 0.375, 0.875, 0.1344], ["Ge", 0.625, 0.125, 0.1344], ["Ge", 0.875, 0.375, 0.1344], ["Ge", 0.625, 0.625, 0.1344], ["Ge", 0.875, 0.875, 0.1344], ["Ge", 0.9912, 0.0092, 0.092], ["Ge", 0.2521, 0.2502, 0.0886], ["Ge", 0.0001, 0.4998, 0.0868], ["Ge", 0.2496, 0.7492, 0.0898], ["Ge", 0.5002, 0.0026, 0.0878], ["Ge", 0.7463, 0.2553, 0.0876], ["Ge", 0.4951, 0.506, 0.0876], ["Ge", 0.7535, 0.7481, 0.0901], ["Ge", 0.1271, 0.372, 0.0423], ["Ge", 0.3791, 0.1319, 0.0405], ["Ge", 0.1151, 0.8781, 0.0526], ["Ge", 0.3739, 0.6364, 0.0402], ["Ge", 0.6215, 0.3829, 0.0417], ["Ge", 0.8767, 0.135, 0.0432], ["Ge", 0.6308, 0.8739, 0.0465], ["Ge", 0.8772, 0.6312, 0.0409], ["Ge", 0.0255, 0.2282, 0.9953], ["Ge", 0.2229, 0.0114, 0.0092], ["Ge", 0.9866, 0.7863, 0.9999], ["Ge", 0.2626, 0.4892, 0.9986], ["Ge", 0.4784, 0.2847, 0.9937], ["Ge", 0.7695, 0.9862, 0.004], ["Ge", 0.5234, 0.7483, 0.9976], ["Ge", 0.7251, 0.5321, 0.998], ["O", 0.3312, 0.4162, 0.6903], ["Sc", 0.8984, 0.6219, 0.7455], ["Ti", 0.3365, 0.8297, 0.6366], ["Sc", 0.5549, 0.3821, 0.887], ["O", 0.8013, 0.1652, 0.5886], ["O", 0.4795, 0.077, 0.8108], ["O", 0.7846, 0.4846, 0.95], ["O", 0.0298, 0.036, 0.6757], ["Sc", 0.6595, 0.6124, 0.8284], ["Sc", 0.3928, 0.3078, 0.5501], ["O", 0.1302, 0.6258, 0.4661], ["O", 0.7401, 0.4054, 0.5553], ["O", 0.6833, 0.4391, 0.8488], ["O", 0.9447, 0.4799, 0.4948], ["O", 0.2152, 0.5832, 0.8587], ["Sc", 0.8101, 0.1787, 0.7535], ["O", 0.8019, 0.9462, 0.6556], ["O", 0.3139, 0.2704, 0.7927], ["O", 0.0683, 0.7732, 0.9535], ["O", 0.9172, 0.409, 0.8736], ["O", 0.3238, 0.1514, 0.5718], ["O", 0.3711, 0.3911, 0.9786], ["O", 0.8934, 0.2238, 0.6962], ["O", 0.8629, 0.8843, 0.8261], ["Ti", 0.4019, 0.1253, 0.6756], ["O", 0.7052, 0.228, 0.8903], ["Sc", 0.2071, 0.897, 0.8208], ["O", 0.6405, 0.1795, 0.7551], ["O", 0.4673, 0.2821, 0.8504], ["Sc", 0.3482, 0.1317, 0.8568], ["O", 0.526, 0.5058, 0.6736], ["O", 0.6135, 0.6293, 0.9797], ["Sc", 0.942, 0.7401, 0.8509], ["O", 0.4667, 0.2481, 0.6452], ["Ti", 0.0411, 0.2046, 0.6871], ["O", 0.2448, 0.2743, 0.8801], ["Sc", 0.153, 0.597, 0.7925], ["O", 0.2115, 0.0432, 0.8972], ["O", 0.4935, 0.4434, 0.5882], ["O", 0.877, 0.8896, 0.9809], ["O", 0.4012, 0.9043, 0.7514], ["O", 0.242, 0.1513, 0.6784], ["O", 0.5357, 0.2577, 0.9433], ["O", 0.8605, 0.9022, 0.5732], ["O", 0.281, 0.3745, 0.6037], ["O", 0.8117, 0.1348, 0.819], ["Sc", 0.3786, 0.6858, 0.8565], ["Ti", 0.0382, 0.309, 0.7928], ["O", 0.1721, 0.5545, 0.6482], ["O", 0.5033, 0.4275, 0.7662], ["O", 0.2989, 0.7333, 0.913], ["Ti", 0.8642, 0.5307, 0.9008], ["O", 0.4748, 0.0486, 0.8992], ["O", 0.4959, 0.8361, 0.9546], ["O", 0.5465, 0.0249, 0.6814], ["O", 0.4151, 0.1489, 0.7326], ["Sc", 0.807, 0.3068, 0.844], ["O", 0.5454, 0.737, 0.8426], ["Sc", 0.4672, 0.0466, 0.5724], ["O", 0.4856, 0.7838, 0.6473], ["O", 0.6766, 0.8264, 0.7056], ["O", 0.6367, 0.6086, 0.4671], ["O", 0.9608, 0.0372, 0.8944], ["Sc", 0.0905, 0.9333, 0.9192], ["Ti", 0.4296, 0.402, 0.6396], ["O", 0.5001, 0.9704, 0.5037], ["Ti", 0.1796, 0.5007, 0.701], ["Sc", 0.6046, 0.6731, 0.6804], ["Sc", 0.0941, 0.1926, 0.8944], ["Sc", 0.4941, 0.2514, 0.7858], ["Sc", 0.6057, 0.536, 0.5484], ["O", 0.1312, 0.1246, 0.4672], ["O", 0.636, 0.9212, 0.789], ["O", 0.0705, 0.9966, 0.5883], ["Sc", 0.3673, 0.9081, 0.9205], ["O", 0.7607, 0.2079, 0.4999], ["O", 0.0976, 0.8258, 0.8679], ["O", 0.277, 0.7905, 0.6889], ["O", 0.3162, 0.7756, 0.4882], ["O", 0.9965, 0.622, 0.8995], ["O", 0.3497, 0.997, 0.6358], ["Sc", 0.5423, 0.0197, 0.7498], ["O", 0.5009, 0.4502, 0.5036], ["O", 0.301, 0.2958, 0.4961], ["O", 0.6892, 0.9907, 0.8795], ["O", 0.0128, 0.2738, 0.944], ["O", 0.012, 0.6841, 0.5579], ["O", 0.6904, 0.0613, 0.965], ["Sc", 0.7719, 0.851, 0.7649], ["Sc", 0.3037, 0.3947, 0.8425], ["Sc", 0.5425, 0.9285, 0.8423], ["O", 0.1447, 0.4243, 0.8046], ["O", 0.2504, 0.9216, 0.9663], ["O", 0.2736, 0.739, 0.7956], ["Sc", 0.8941, 0.5277, 0.5517], ["O", 0.0205, 0.2242, 0.8382], ["O", 0.0098, 0.9206, 0.4917], ["Ti", 0.3498, 0.7644, 0.7404], ["O", 0.9749, 0.7336, 0.6405], ["O", 0.5493, 0.2052, 0.5532], ["O", 0.3756, 0.8843, 0.5687], ["O", 0.4424, 0.5124, 0.8656], ["Ti", 0.8348, 0.7651, 0.6666], ["O", 0.9965, 0.6686, 0.7994], ["O", 0.0842, 0.209, 0.7475], ["O", 0.3653, 0.8812, 0.8553], ["O", 0.7562, 0.6315, 0.5577], ["O", 0.8704, 0.0076, 0.7474], ["O", 0.8807, 0.3378, 0.7822], ["O", 0.1082, 0.0954, 0.9843], ["O", 0.7576, 0.6729, 0.7802], ["O", 0.54, 0.7157, 0.5428], ["Ti", 0.0849, 0.6578, 0.609], ["Ti", 0.1272, 0.3842, 0.6225], ["Ti", 0.4353, 0.8208, 0.5236], ["O", 0.7039, 0.7553, 0.6297], ["Ti", 0.7114, 0.2463, 0.5538], ["O", 0.791, 0.6476, 0.8692], ["Sc", 0.7135, 0.8034, 0.5623], ["O", 0.609, 0.951, 0.5949], ["O", 0.7463, 0.8173, 0.4975], ["O", 0.2827, 0.572, 0.7428], ["Sc", 0.0149, 0.8664, 0.5502], ["Ti", 0.6387, 0.9188, 0.6515], ["O", 0.1892, 0.5396, 0.9532], ["O", 0.1207, 0.9375, 0.759], ["O", 0.2342, 0.0637, 0.8143], ["O", 0.4851, 0.6686, 0.731], ["Sc", 0.9031, 0.0369, 0.6132], ["Sc", 0.1977, 0.0954, 0.6131], ["O", 0.0719, 0.2281, 0.6225], ["Ti", 0.6233, 0.1132, 0.916], ["Ti", 0.8368, 0.0183, 0.8557], ["Sc", 0.2483, 0.1363, 0.7592], ["O", 0.9212, 0.7941, 0.7224], ["O", 0.2101, 0.7555, 0.6059], ["O", 0.025, 0.481, 0.5944], ["O", 0.79, 0.6256, 0.691], ["Ti", 0.435, 0.5068, 0.7262], ["O", 0.1014, 0.3657, 0.6814], ["Ti", 0.1636, 0.6466, 0.9111], ["Ti", 0.0011, 0.9437, 0.7239], ["O", 0.057, 0.5475, 0.7342]]}, "definitions": "The barrier for holes is the channel's valence edge less the insulator's, and that for electrons is the insulator's conduction edge less the channel's. By our own rule, the glass's valence edge passes over one filled level for every 20 anions, which in oxides usually puts it 0.2 to 0.7 eV under the highest, and with nitrogen can put it further. Its conduction edge passes over up to as many empty levels that are spread over fewer than ten atoms.", "run_times": ["r²SCAN and HSE06 on the channel's crystal in our DFT code (8 atoms): 44 s on 16 vCPUs (Intel Xeon).", "melt, quench and vibrations of the glass with PET-MAD, 6 runs (108 atoms): 1,281 to 2,616 s each on 4 vCPUs (AMD EPYC, Intel Xeon).", "r²SCAN relaxation of the glass in our DFT code, 6 runs (108 atoms): 129 to 663 s each on 16 vCPUs (AMD EPYC, Intel Xeon).", "levels of the glass in our DFT code, once with HSE06 and twice with dielectric-dependent PBE0, 6 runs (108 atoms): 391 to 522 s each on 16 vCPUs (AMD EPYC, Intel Xeon).", "melt and quench of the insulator on the channel with PET-MAD, 10 runs (231 atoms): 575 to 1,794 s each on 16 vCPUs (AMD EPYC, Intel Xeon).", "r²SCAN relaxation of the stack in our DFT code, 10 runs (231 atoms): 480 to 847 s each on 16 vCPUs (Intel Xeon)."]}